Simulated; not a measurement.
{"conductor": "Mo3Al (A15)", "space_group": "Pm-3n (223)", "shape": "a free-standing wire along [100]", "atoms_in_the_bare_cut's_repeat": "Al2Mo6", "nominal_diameter_nm_at_r²SCAN's_lattice": 0.56, "series": ["The wires of Mo3Al (A15) along [100]"], "about": "The ballistic conductance counts the channels that are open along the current, with the atoms at rest. It's the most that this perfect periodic structure could pass, with ideal contacts, and isn't a resistivity: a real line conducts far less once it's longer than a mean free path, and roughness can scatter its surface's states most.", "method": "Plane-wave PAW DFT in VASP, in r²SCAN, PBEsol, RPBE and PBEsol+SOC, at 450 eV, with the datasets Al and Mo_pv, about 11 Å of vacuum and no dipole correction. The structure is r²SCAN's, and in PBEsol and RPBE it's scaled evenly to that method's own bulk volume, without being relaxed again. PBEsol+SOC adds spin–orbit coupling to PBEsol's converged potential, without further self-consistency. The self-consistent run, which gives the work function, has a Gaussian smearing of 0.06 eV, and k-points that span 60 Å or more. In its fixed potential we took the bands and their slopes at 61 k-points in r²SCAN, on a mesh that is 7 times as fine near the Fermi level. Our own script then continued each level linearly across its cell of that mesh, found the chemical potential at 300 K, and averaged the number of open channels over the electrons' energies. The bulk's values are calculated likewise, along the same direction. The nominal diameter and cross-section are those of a cylinder that holds the conductor's atoms at the bulk's mean volume for an atom. The excess energy is at 0 K, over as much of the bulk crystal as its atoms make. 1 fΩ m² is 10⁻¹⁵ Ω m², and one quantum is 77.5 µS.", "structure_found_by": "Of the round cuts of about this diameter through the crystal, we took the one that breaks the fewest bonds for its girth and keeps near the formula, by a count of bonds and not by DFT. It keeps r²SCAN's bulk lattice along its axis, in the shortest repeat. PBEsol relaxed all its atoms, both as cut and from a shaken start with no symmetry. The shaken one ended no lower, to within 5 meV, so r²SCAN then relaxed the other. Longer repeats and other packings weren't searched, so it needn't be the lowest form, and a real wire might reconstruct or break up. r²SCAN's relaxation has 0.1 eV of smearing, and k-points that span 80 Å or more. With those it also tried a start with parallel moments and one with mixed signs, and larger moments where a start didn't settle. No moment of 0.1 μB stayed that lowers the cell by 3 meV, so the final runs start with no spin. r²SCAN was also searched again with its final run's settings, from parallel and mixed moments, and the lowest settled state is taken if it's over 3 meV lower, in that method alone and with no further relaxation.", "tests": "Our sums gave free electrons' exact conductance within 1% in one, two and three dimensions, but they can miscount at a node or a small gap, usually upwards, unless the mesh there is very fine. Several metals' bulk conductances are within about 1% of those that a second code, our DFT code, gave by another method, and CoSi's and CuAl2's within 3%. A finer mesh moved most tested bulks' by at most about 1%. In six wires, of Cu, Ru, Mo, NiAl, CoSi and NbAs, a cutoff of 600 eV, 5 Å more vacuum or denser k-points in the self-consistent run moved r²SCAN's conductance by at most 1.3%, its excess energy by 0.2% and its work function by 0.09 eV (2%). Two other settings matter more. ", "lab_check": "The conductance hasn't been checked against measurements. The work functions missed our check, on 24 clean faces of ten elements, in films of 1.5 nm or more, against Derry, Kern and Worth's recommended values (as arXiv:1902.07811 quotes them). On average r²SCAN's were 0.28 eV (5.9%) off, PBEsol's 0.20 eV (4.2%) and RPBE's 0.41 eV (8.7%), mostly too low, where our mark was 5%. Their changes between faces were 38 to 43% off, against a mark of 35%, though about 89% had the right sign.", "doubts": ["Some of these results are doubtful; see the notes after them."], "results": {"r²SCAN": {"ballistic_conductance_along": {"[100]": {"in_quanta_of_2e2_over_h": 3.65, "per_area_of_the_cross_section_per_fOhm_m2": 1.15, "the_bulk's_per_fOhm_m2": 0.575, "over_the_bulk's": 2.01, "quanta_with_the_chemical_potential_shifted_by_eV": {"-0.2": 4.71, "-0.1": 4.9, "+0.1": 4.35, "+0.2": 5.58}, "conductivity_over_the_bulk's_if_all_states_had_one_lifetime": 2.64}}, "density_of_states_at_the_chemical_potential_per_eV_and_atom_of_the_conductor": 0.665, "the_bulk's_density_of_states": 0.425, "work_function_eV": 4.0, "excess_energy_eV_per_atom": 1.997, "excess_energy_per_nominal_surface_J_m2": 2.95, "another_state_of_the_spins": {"from": "larger starting moments", "the_cell's_energy_over_the_state_above_eV": 0.049, "moments_muB": {"least": -0.24, "most": 0.44, "sum": 1.02}}}, "PBEsol": {"lengths_scaled_by": 0.9939, "ballistic_conductance_along": {"[100]": {"in_quanta_of_2e2_over_h": 4.08, "per_area_of_the_cross_section_per_fOhm_m2": 1.3, "the_bulk's_per_fOhm_m2": 0.556, "over_the_bulk's": 2.34, "quanta_with_the_chemical_potential_shifted_by_eV": {"-0.2": 4.95, "-0.1": 5.54, "+0.1": 4.25, "+0.2": 5.54}, "conductivity_over_the_bulk's_if_all_states_had_one_lifetime": 3.21}}, "density_of_states_at_the_chemical_potential_per_eV_and_atom_of_the_conductor": 0.706, "the_bulk's_density_of_states": 0.406, "work_function_eV": 4.07, "excess_energy_eV_per_atom": 2.05, "excess_energy_per_nominal_surface_J_m2": 3.06}, "RPBE": {"lengths_scaled_by": 1.0081, "ballistic_conductance_along": {"[100]": {"in_quanta_of_2e2_over_h": 4.17, "per_area_of_the_cross_section_per_fOhm_m2": 1.3, "the_bulk's_per_fOhm_m2": 0.564, "over_the_bulk's": 2.3, "quanta_with_the_chemical_potential_shifted_by_eV": {"-0.2": 4.89, "-0.1": 5.58, "+0.1": 4.44, "+0.2": 5.72}, "conductivity_over_the_bulk's_if_all_states_had_one_lifetime": 3.21}}, "density_of_states_at_the_chemical_potential_per_eV_and_atom_of_the_conductor": 0.759, "the_bulk's_density_of_states": 0.461, "work_function_eV": 3.87, "excess_energy_eV_per_atom": 1.739, "excess_energy_per_nominal_surface_J_m2": 2.53}, "PBEsol+SOC": {"lengths_scaled_by": 0.9939, "ballistic_conductance_along": {"[100]": {"in_quanta_of_2e2_over_h": 3.79, "per_area_of_the_cross_section_per_fOhm_m2": 1.21, "the_bulk's_per_fOhm_m2": 0.554, "over_the_bulk's": 2.19, "quanta_with_the_chemical_potential_shifted_by_eV": {"-0.2": 4.8, "-0.1": 5.43, "+0.1": 4.23, "+0.2": 5.51}, "conductivity_over_the_bulk's_if_all_states_had_one_lifetime": 2.82}}, "density_of_states_at_the_chemical_potential_per_eV_and_atom_of_the_conductor": 0.697, "the_bulk's_density_of_states": 0.406}}, "agreement_on_the_conductance_per_area": {"[100]": {"range_across_methods_as_percent_of_their_mean": 12, "it_is": "above the bulk's in every method"}}, "inside_the_wire": {"about": "In r²SCAN. The shares of the conductance along [100] weigh each state by its projections on the atoms' spheres, which favour d orbitals.", "a_bond_joins_atoms_of_the_ideal_cut_within_A": 3.32, "percent_of_the_bulk's_bonds_lost": 48, "mean_change_in_a_bond's_length_percent": -4.4, "widest_distance_across_between_nuclei_A": 4.3, "percent_of_atoms_that_lost_a_bond": 100, "percent_of_the_conductance_on_those": 100}, "structure_in_r²SCAN": {"repeat_A": [[4.9501, 0.0, 0.0]], "currents'_directions": {"[100]": [1.0, 0.0, 0.0]}, "atoms_A": [["Mo", 1.238, 3.262, 7.871], ["Mo", 3.712, 3.263, 7.871], ["Al", 2.475, 5.763, 7.952], ["Al", 0.0, 3.18, 5.371], ["Mo", 0.0, 5.486, 6.763], ["Mo", 2.475, 4.37, 5.646], ["Mo", 0.0, 5.17, 9.026], ["Mo", 2.475, 2.107, 5.964]]}, "notes_on_the_results": {"doubts": ["In r²SCAN two starts ended in different states of the spins. "]}, "run_times": ["r²SCAN relaxation of a bulk crystal, in VASP, 2 runs (8 atoms): 58 to 125 s each on 16 vCPUs (AMD EPYC).", "r²SCAN bands of a bulk crystal, in VASP (8 atoms): 304 s on 32 vCPUs (AMD EPYC).", "PBEsol relaxation of a bulk crystal, in VASP, 2 runs (8 atoms): 23 to 59 s each on 16 vCPUs (AMD EPYC, Intel Xeon).", "PBEsol bands of a bulk crystal, in VASP (8 atoms): 100 s on 32 vCPUs (AMD EPYC).", "RPBE relaxation of a bulk crystal, in VASP, 2 runs (8 atoms): 22 to 46 s each on 16 vCPUs (AMD EPYC, Intel Xeon).", "RPBE bands of a bulk crystal, in VASP (8 atoms): 127 s on 32 vCPUs (Intel Xeon).", "PBEsol bands with spin–orbit coupling of a bulk crystal, in VASP (8 atoms): 457 s on 32 vCPUs (Intel Xeon).", "PBEsol relaxation of a wire, in VASP, 2 runs (8 atoms): 160 to 403 s each on 16 vCPUs (AMD EPYC, Intel Xeon).", "r²SCAN relaxation of a wire, in VASP (8 atoms): 348 s on 16 vCPUs (Intel Xeon).", "r²SCAN single point of a wire, in VASP, 5 runs (8 atoms): 457 to 3,477 s each on 16 vCPUs (AMD EPYC, Intel Xeon).", "r²SCAN bands of a wire, in VASP (8 atoms): 604 s on 16 vCPUs (AMD EPYC).", "r²SCAN single point of a bulk crystal, in VASP (8 atoms): 134 s on 16 vCPUs (AMD EPYC).", "PBEsol bands of a wire, in VASP (8 atoms): 400 s on 16 vCPUs (AMD EPYC).", "PBEsol single point of a bulk crystal, in VASP (8 atoms): 107 s on 16 vCPUs (Intel Xeon).", "RPBE bands of a wire, in VASP (8 atoms): 277 s on 16 vCPUs (Intel Xeon).", "RPBE single point of a bulk crystal, in VASP (8 atoms): 110 s on 16 vCPUs (Intel Xeon).", "PBEsol bands with spin–orbit coupling of a wire, in VASP (8 atoms): 1,282 s on 16 vCPUs (AMD EPYC)."]}